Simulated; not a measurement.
{"formula": "KHgScCl6", "space_group": "P-31c", "property": "spin–orbit splittings at the band edges", "method": {"name": "r²SCAN with spin–orbit coupling", "program": "dft", "known_error": "In our tests on 11 semiconductors with no atom heavier than tellurium, r²SCAN's split-off energies were typically 5% under the measured ones (in Carrier and Wei, arXiv:cond-mat/0403409), while its gaps are usually too narrow, and its spin splittings have had only one test against measurement (Sakano et al., arXiv:1205.3005)."}, "notes": ["The bands, and so the gap, were made self-consistent with spin–orbit coupling, with no atom moved.", "The crystal has an inversion, which with time reversal keeps every level twofold, so no band's spins are split.", "The remaining notes are on the crystal's structure and ground state.", "The gap of a halide in r²SCAN+rVV10 is typically 25 to 35% too narrow, by our tests."], "values": {"r²SCAN_gap_without_the_coupling_eV": 3.21, "r²SCAN_gap_with_the_coupling_eV": 3.16, "valence_top_at": "Γ", "conduction_bottom_at": "Γ", "valence_spin_splitting_meV": 0, "valence_spin_splitting_coefficient_α_eV_Å": 0, "conduction_spin_splitting_meV": 0, "conduction_spin_splitting_coefficient_α_eV_Å": 0}, "structure": {"cell": {"a": 6.732, "c": 13.061}, "sites": [["K", "2b", 0, 0, 0], ["Hg", "2c", "1/3", "2/3", 0.25], ["Sc", "2d", "2/3", "1/3", 0.25], ["Cl", "12i", 0.02, 0.3815, 0.6376]], "relaxed_in": "r²SCAN+rVV10", "starting_structure": "a calculated one from the Alexandria database"}, "ground_state": {"method": "r²SCAN+rVV10", "program": "dft", "energy_above_hull_meV_per_atom": 26, "magnetic_order": "none"}, "notes_on_the_results": {"notes": ["Without the coupling, neither edge is a threefold level that lies clear of the other bands, so no split-off energy is given."]}, "run_times": {"this_property": ["r²SCAN single point, 2 runs (18 atoms): 12 s (75 k-points) and 15 s (32 k-points) on 4 vCPUs (Intel Xeon).", "r²SCAN single point with band energies, 2 runs (18 atoms, 32 k-points): 12 s (bands at 24 k-points) and 12 s (bands at 21 k-points) on 16 vCPUs (Intel Xeon).", "r²SCAN+SOC single point with band energies (18 atoms, 32 k-points, with a search for the band edges over many further k-points): 42 s on 16 vCPUs (Intel Xeon).", "Together these used 19 vCPU-minutes."]}}